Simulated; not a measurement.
{"formula": "ZrRh2Si2", "space_group": "I4/mmm", "property": "plasma frequency and Fermi velocity", "method": {"name": "r²SCAN", "program": "The DFT code and BoltzTraP2 26.3.1", "known_error": "In our tests on 28 metals, its plasma frequencies missed the measured ones by 13% in the median and were mostly too high, most of all in the magnets Fe and FeSn, at 1.7 and 2.6 times the measured."}, "notes": ["BoltzTraP2 interpolated the bands from 264 irreducible k-points. The sums over the Fermi surface are at 300 K, without spin–orbit coupling. The plasma frequency is Drude's, unscreened. All electrons are taken to have one mean free path λ, which isn't calculated. Correlations that make electrons heavier are left out."], "values": {"plasma_frequency_eV": 5.24, "rms_fermi_velocity_1e5_m_per_s": 6.75, "resistivity_times_mean_free_path_1e-16_ohm_m2": 12.6, "lowest_plasma_frequency_eV": 4.39, "highest_plasma_frequency_eV": 6.62, "resistivity_times_mean_free_path_along_best_axis_1e-16_ohm_m2": 8.35, "resistivity_times_mean_free_path_along_worst_axis_1e-16_ohm_m2": 17.0}, "structure": {"cell": {"a": 3.921, "c": 9.9}, "sites": [["Zr", "2a", 0, 0, 0], ["Rh", "4d", 0, 0.5, 0.25], ["Si", "4e", 0, 0, 0.383]], "relaxed_in": "r²SCAN", "starting_structure": "a calculated one, made by putting other elements into a structure from the Materials Project or the Crystallography Open Database and relaxing it with the learned potential PET-OMat"}, "ground_state": {"method": "r²SCAN", "program": "dft", "energy_above_hull_meV_per_atom": 0, "magnetic_order": "none"}, "notes_on_the_results": {"notes": ["The plasma frequency is 4.39 eV in the ab plane and 6.62 along c, with a root mean square of 5.24. On their own k-mesh, these sums have 0.35 states per eV and atom at the Fermi level.", "The resistivity times λ is 17.0 × 10⁻¹⁶ Ω m² in the ab plane and 8.35 along c, with a harmonic mean of 12.6."]}, "run_times": {"this_property": ["r²SCAN single point with band energies, 3 runs (5 atoms, 576 k-points): from 8 s (bands at 100 k-points) to 12 s (bands at 320 k-points) on 4 vCPUs (AMD EPYC), summing to 29 s.", "BoltzTraP2, band interpolation and Boltzmann transport, 2 runs (5 atoms, 4 bands): 14 s (100 irreducible k-points) and 18 s (264 irreducible k-points) on 4 vCPUs (Intel Xeon).", "Together these used 4.1 vCPU-minutes."]}}